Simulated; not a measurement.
{"formula": "MgHg3Se4", "space_group": "P-43m", "property": "phonon spectrum", "method": {"name": "harmonic phonons by finite displacements in r²SCAN+rVV10", "program": "The DFT code for the forces and phonopy 4.13 for the interpolation, with our own scripts for the force constants and sums", "known_error": "In our tests of r²SCAN on insulators without moments, the highest optical frequency at Γ, without any longitudinal shift, was typically 1.3% from the measured one (91 crystals) and the entropy at 298 K 1.2% (62), with nine in ten within about 6 and 4%, but one soft polar mode was 30% too low."}, "notes": ["The force constants are from frozen waves at 4 distinct wavevectors, on a superlattice that is at least 12 Å across. The softest waves were calculated again with more k-points.", "The band gap in r²SCAN+rVV10 is too small for Born charges, so the LO–TO splitting is left out near Γ, and the top of each band of modes may be too low. So may the highest frequency, and any gap between the bands may be too wide or not be real.", "The sums over the modes are given whether or not the crystal survives to each temperature, and leave out anharmonicity and thermal expansion.", "An instability between the calculated wavevectors could be missed, as could a weak one to a uniform strain.", "The Debye temperature is that of a Debye spectrum with the same mean frequency, and can lie far from the usual one, which rests on the sound waves.", "The dispersion's lines are in the reciprocal axes of the conventional cell, and run from Γ up to the wave that doubles the primitive cell. A point with * is interpolated, which is least sure for the lowest branches, and can make a real mode imaginary. Without the LO–TO splitting, its longitudinal modes may be too low at ζ = 0, and any interpolated point is less sure.", "The values leave out spin–orbit coupling.", "The remaining notes are on the crystal's structure and ground state.", "The ground state's two gaps alone don't show whether spin–orbit coupling has inverted the bands."], "caution": "Some of these results are doubtful; see the notes after them.", "values": {"has_imaginary_modes": null, "highest_frequency_cm-1": 292, "optical_frequencies_at_gamma_cm-1": [7, 7, 7, 31, 31, 31, 116, 116, 116, 148, 148, 148, 168, 168, 168, 171, 171, 171, 279, 279, 279], "frequencies_at_zone_boundary_cm-1": {"R": [15, 15, 15, 18, 18, 33, 33, 33, 85, 117, 117, 117, 146, 146, 147, 147, 147, 178, 178, 178, 181, 281, 281, 281], "M": [19, 21, 25, 25, 30, 41, 41, 54, 78, 114, 114, 122, 144, 151, 159, 159, 162, 164, 177, 178, 178, 276, 276, 286], "X": [19, 20, 20, 25, 25, 39, 49, 49, 67, 110, 121, 121, 148, 148, 163, 164, 166, 166, 172, 173, 180, 274, 274, 292]}, "dispersion_cm-1": {"(ζ, 0, 0)": {"ζ = 0": [0, 0, 0, 7, 7, 7, 31, 31, 31, 116, 116, 116, 148, 148, 148, 168, 168, 168, 171, 171, 171, 279, 279, 279], "ζ = 1/8*": [10, 10, 10, 11, 11, 22, 34, 34, 35, 116, 116, 116, 148, 148, 149, 166, 168, 168, 170, 173, 174, 278, 278, 281], "ζ = 1/4*": [15, 16, 16, 18, 18, 33, 41, 41, 48, 114, 118, 118, 148, 148, 155, 164, 167, 167, 168, 176, 177, 276, 276, 286], "ζ = 3/8*": [18, 19, 19, 23, 23, 38, 47, 47, 62, 111, 120, 120, 148, 148, 163, 163, 166, 166, 167, 176, 180, 275, 275, 290], "ζ = 1/2": [19, 20, 20, 25, 25, 39, 49, 49, 67, 110, 121, 121, 148, 148, 163, 164, 166, 166, 172, 173, 180, 274, 274, 292]}, "(ζ, ζ, 0)": {"ζ = 0": [0, 0, 0, 7, 7, 7, 31, 31, 31, 116, 116, 116, 148, 148, 148, 168, 168, 168, 171, 171, 171, 279, 279, 279], "ζ = 1/8*": [12, 13, 14, 15, 18, 26, 32, 36, 42, 116, 116, 117, 148, 148, 151, 166, 166, 167, 170, 174, 175, 278, 279, 281], "ζ = 1/4*": [16, 18, 24, 25, 26, 35, 37, 48, 61, 115, 115, 120, 148, 150, 160, 161, 164, 166, 168, 178, 179, 277, 279, 284], "ζ = 3/8*": [18, 22, 24, 27, 30, 38, 41, 53, 74, 113, 114, 122, 147, 154, 154, 160, 163, 166, 172, 179, 180, 276, 277, 285], "ζ = 1/2": [19, 21, 25, 25, 30, 41, 41, 54, 78, 114, 114, 122, 144, 151, 159, 159, 162, 164, 177, 178, 178, 276, 276, 286]}, "(ζ, ζ, ζ)": {"ζ = 0": [0, 0, 0, 7, 7, 7, 31, 31, 31, 116, 116, 116, 148, 148, 148, 168, 168, 168, 171, 171, 171, 279, 279, 279], "ζ = 1/8*": [14, 15, 15, 19, 19, 29, 35, 35, 48, 116, 116, 117, 148, 148, 153, 166, 166, 166, 170, 176, 176, 278, 278, 281], "ζ = 1/4*": [19, 22, 22, 25, 25, 39, 39, 42, 73, 115, 117, 117, 148, 148, 159, 161, 161, 163, 173, 180, 180, 278, 278, 283], "ζ = 3/8*": [17, 19, 19, 22, 22, 36, 36, 40, 82, 116, 117, 117, 147, 147, 151, 152, 152, 173, 179, 179, 179, 280, 280, 282], "ζ = 1/2": [15, 15, 15, 18, 18, 33, 33, 33, 85, 117, 117, 117, 146, 146, 147, 147, 147, 178, 178, 178, 181, 281, 281, 281]}}, "density_of_states": {"bin_width_cm-1": 20, "percent_of_modes": [7, 20, 7, 3, 0, 10, 2, 15, 20, 2, 0, 0, 0, 8, 4]}, "mean_frequency_cm-1": 123, "mean_frequency_by_element_cm-1": {"Mg": 243, "Hg": 57, "Se": 143}, "debye_temperature_of_the_mean_frequency_K": 237, "widest_gap_cm-1": 93, "branch_groups": [{"branches": 9, "range_cm-1": [0, 85], "kinetic_energy_percent": {"Hg": 77, "Se": 20}}, {"branches": 3, "range_cm-1": [110, 122], "kinetic_energy_percent": {"Se": 56, "Hg": 32, "Mg": 11}}, {"branches": 9, "range_cm-1": [144, 181], "kinetic_energy_percent": {"Se": 88, "Hg": 12}}, {"branches": 3, "range_cm-1": [274, 292], "kinetic_energy_percent": {"Mg": 81, "Se": 19}}], "zero_point_energy_meV_per_atom": 23.0, "vibrational_free_energy_meV_per_atom": {"50 K": 20, "100 K": 11, "200 K": -21, "298 K": -64, "600 K": -239, "1000 K": -532}, "vibrational_entropy_J_per_K_mol_atoms": {"50 K": 12.1, "100 K": 22.7, "200 K": 37.3, "298 K": 46.6, "600 K": 63.7, "1000 K": 76.3}, "isochoric_heat_capacity_J_per_K_mol_atoms": {"50 K": 11.9, "100 K": 18.6, "200 K": 22.8, "298 K": 23.9, "600 K": 24.7, "1000 K": 24.8}, "isochoric_specific_heat_at_298_K_J_per_g_K": 0.203, "mean_on_site_force_constant_N_per_m": {"Mg": 93, "Hg": 67, "Se": 110}, "rms_displacement_along_one_axis_at_298_K_Å": null, "rms_displacement_along_one_axis_at_0_K_Å": null}, "structure": {"cell": {"a": 6.089}, "sites": [["Mg", "1a", 0, 0, 0], ["Hg", "3c", 0, 0.5, 0.5], ["Se", "4e", 0.2437, 0.2437, 0.2437]], "relaxed_in": "r²SCAN+rVV10", "starting_structure": "a calculated one, made by putting other elements into a structure from the Materials Project or the Crystallography Open Database and relaxing it with the learned potential PET-OMat"}, "ground_state": {"method": "r²SCAN+rVV10", "program": "dft", "energy_above_hull_meV_per_atom": 37, "magnetic_order": "none"}, "notes_on_the_results": {"notes": ["With so small a gap the electrons are smeared by 0.15 eV, as a metal's are, which can put some of them across it.", "The zone's boundary is listed only where a wave doubles the cell. The softest mode there has 80% of its kinetic energy on Hg and 20% on Se. Hg moves furthest.", "A mode at Γ or on the zone's boundary is too soft, beside the calculation's noise, to be sure of its frequency or that it's real, so the displacements are unsettled and may be far off, and the sums at 50 to 200 K are less sure than the rest.", "The remaining notes are on the crystal's structure and ground state.", "In r²SCAN+rVV10, a gap as narrow as this crystal's is often half the real one, or less."]}, "run_times": {"this_property": ["r²SCAN+rVV10 single point, 2 runs (8 atoms): 31 s (432 k-points) and 33 s (1,024 k-points) on 4 vCPUs (AMD EPYC).", "r²SCAN+rVV10 single point, 24 runs: from 28 s (8 atoms, 432 k-points) to 2.9 min (16 atoms, 8×8×8 k-mesh) on 16 vCPUs (AMD EPYC), summing to 35 min.", "phonopy, phonon spectrum and thermal properties from given force constants (8 atoms): 2 s on 4 vCPUs (AMD EPYC).", "phonopy, phonon density of states from given force constants (8 atoms): 2 s on 4 vCPUs (AMD EPYC).", "phonopy, phonon dispersion from given force constants (8 atoms): 2 s on 4 vCPUs (AMD EPYC).", "Together these used 9.5 vCPU-hours."]}}